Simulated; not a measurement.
{"reaction": "SnEt3 → SnEt2 + Et", "what": "Loss of Et from triethyltin as a radical, in the gas", "ligands": {"Et": "ethyl"}, "about": "Each species is calculated as one uncharged molecule in vacuum, in its lowest form found, whatever its form in a real solid, liquid or vapour. Molecules are chosen to fill series, and some have never been made.", "series": ["Loss of Et from MEt3 as a radical, in the gas", "Loss of X from SnX3 as a radical, in the gas", "Loss of Et from SnEtₙ as a radical, in the gas"], "method": {"program": "The DFT code, in Gaussian basis sets, with all electrons and scalar relativity (X2C).", "structures": "Shapes, conformers and spins were searched with the learned potential OrbMol-v2. The lowest few of each spin were then relaxed in PBE0-D3(BJ), which also gave the harmonic vibrations. That used x2c-TZVPPall on C and H, and the energies' basis on other atoms.", "energies": "Single points on those structures, each with a search for lower electronic states, in x2c-TZVPPall (quadruple zeta from K on) with added diffuse functions, and with no counterpoise correction. Open shells are unrestricted, and so is a singlet where that lowers it. Each species has the spin that is lowest in ωB97M-V, which is the main method. ωB97M(2) is a double hybrid.", "CCSD(T)": "On restricted Hartree–Fock orbitals, in x2c-TZVPPall, plus MP2's change on going to x2c-QZVPPall with added diffuse functions. Hf to Hg instead have cc-pwCVTZ-PP and cc-pwCVQZ-PP, with core potentials. The valence is correlated, with any shells just under it, and the rest is frozen. It isn't extrapolated to a complete basis.", "thermal_terms": "An ideal gas at 1 bar, of rigid rotors with PBE0-D3(BJ)'s unscaled harmonic vibrations. The entropy of modes under about 100 cm⁻¹ is damped by Grimme's formula. Only one conformer counts, so entropies and free energies of floppy molecules are rough. All the methods share these terms, and the spin–orbit shift.", "charges_and_bond_orders": "Intrinsic charges and spin populations come from the DFT code's own form of intrinsic atomic orbitals, and bond orders are Wiberg–Mayer indices in similar orbitals.", "spin_orbit_coupling": "Its shift is that of self-consistent two-component PBE0, in a triple-zeta basis with spin–orbit core potentials on heavy atoms. A light degenerate radical has its first-order lowering instead, and a free F, Cl or Br atom has its hydride's shift plus that lowering (an atom's from the DFT code's built-in PBE atom)."}, "check_against_measurements": "On 36 measured main-group bond enthalpies (nearly all to H, halogens or alkyls, and none of them to Ga or In), ωB97M-V is off by a mean of 10 kJ/mol (3.1%), and passes the marks that were set beforehand. Its changes between like molecules are 18% off, and 40 of the 40 clear ones have the right sign. The other methods' mean errors are PBE0-D3(BJ) 4.7% on 39, r²SCAN-D4 5.4% on 39, ωB97M(2) 3.3%, CCSD(T) 3.3% on 38. Cases that the two ωB97M functionals were probably fitted to don't count for those.", "check_of_the_search": "Of 139 random reactions that were searched again, with 2.5 times the effort and other random starts, 0 of 263 species and 2 of 32 saddles came out over 4 kJ/mol lower. The largest fall in a barrier was 41 kJ/mol (13%). The reaction enthalpies moved by a mean of 0.1 kJ/mol (0.04%). That leaves out 1 whose repeat hadn't ended.", "products_less_reactants": {"enthalpy_at_298_K_kJ_per_mol": {"ωB97M-V": 153.5, "PBE0-D3(BJ)": 152.8, "r²SCAN-D4": 145.9, "ωB97M(2)": 156.2, "CCSD(T)": 149.9}, "agreement": "The 5 values agree on its sign. They span 10 kJ/mol, or 7% of ωB97M-V's.", "its_parts_kJ_per_mol": {"ωB97M-V electronic energy": 169.4, "spin–orbit shift": -0.9, "PBE0-D3(BJ) zero-point energy": -18.7, "heating to 298 K": 3.7}, "PBE0-D3(BJ)_entropy_at_298_K_J_per_mol_K": 181, "ωB97M-V_Gibbs_energy_at_1_bar_kJ_per_mol": {"298 K": 100, "500 K": 62, "700 K": 24}, "D3(BJ)_dispersion's_part_of_PBE0's_value_kJ_per_mol": 12.7}, "the_broken_bond_in_PBE0-D3(BJ)": {"ligand": "Et", "distances_Å": {"Sn–C": 2.183}, "bond_order": 0.88, "relaxed_force_constant_N_per_m": 178, "ligand's_intrinsic_charge_e": -0.25, "ligand's_Bader_charge_e": -0.36, "electronic_energy_to_part_the_unrelaxed_fragments_kJ_per_mol": 213, "their_relaxation_afterwards_kJ_per_mol": {"the rest": -14, "the ligand": -31}}, "ceilings_on_the_rate": {"method": "A rough ceiling, as no path was searched: the equilibrium constant, times the rate at which the two products would rejoin if every collision of hard spheres 5 Å across did so, and at most kT/h. A barrier to rejoining, a change of spin or the need to line up makes the real rate lower, perhaps by powers of ten. It's the forward rate alone, in the high-pressure limit, so a small molecule at a reactor's pressure can be far slower, and a surface far faster. The rates aren't checked against measurements, and an error of 10 kJ/mol changes one 8-fold at 300 °C. The methods share their entropies, whose error can be tenfold too, and isn't in the spread.", "200 °C": {"log10_of_the_rate_per_s": {"ωB97M-V": 2.5, "PBE0-D3(BJ)": 2.6, "r²SCAN-D4": 3.3, "ωB97M(2)": 2.2, "CCSD(T)": 2.9}, "spread_across_methods_in_powers_of_ten": 1.1, "in_ωB97M-V": {"set_by": "the products' parting", "ΔH_kJ_per_mol": 153, "log10_of_the_prefactor_of_exp(−ΔH/RT)_per_s": 19.4}}, "300 °C": {"log10_of_the_rate_per_s": {"ωB97M-V": 5.5, "PBE0-D3(BJ)": 5.5, "r²SCAN-D4": 6.2, "ωB97M(2)": 5.2, "CCSD(T)": 5.8}, "spread_across_methods_in_powers_of_ten": 0.9, "in_ωB97M-V": {"set_by": "the products' parting", "ΔH_kJ_per_mol": 152, "log10_of_the_prefactor_of_exp(−ΔH/RT)_per_s": 19.4}}, "400 °C": {"log10_of_the_rate_per_s": {"ωB97M-V": 7.5, "PBE0-D3(BJ)": 7.6, "r²SCAN-D4": 8.1, "ωB97M(2)": 7.3, "CCSD(T)": 7.8}, "spread_across_methods_in_powers_of_ten": 0.8, "in_ωB97M-V": {"set_by": "the products' parting", "ΔH_kJ_per_mol": 152, "log10_of_the_prefactor_of_exp(−ΔH/RT)_per_s": 19.3}}}, "species": [{"species": "SnEt3", "name": "triethyltin", "formula": "C6H15Sn", "spin": "doublet", "⟨S²⟩_in_ωB97M-V": 0.752, "starts_relaxed": {"by the learned potential": 32, "by DFT, until clearly higher": 3}, "in_PBE0-D3(BJ)": {"bonds_to_the_centre": [{"ligand": "Et", "count": 3, "distances_Å": {"Sn–C": 2.183}, "bond_order": 0.88, "relaxed_force_constant_N_per_m": 178, "ligand's_intrinsic_charge_e": -0.25}], "angles_degrees": {"C–Sn–C": [106, 108]}, "centre's_charge_e": {"intrinsic": 0.76, "Bader": 1.08}, "centre's_intrinsic_spin_population": 0.8, "dipole_moment_D": 0.51, "highest_filled_level_eV": -5.19, "orbital_gap_eV": 2.82, "zero_point_energy_kJ_per_mol": 508.8, "entropy_at_298_K_J_per_mol_K": 457, "strongest_harmonic_infrared_bands_[cm⁻¹,km/mol]": [[666, 45], [1188, 33], [3029, 147], [3090, 69], [3118, 70]], "atoms_Å": "Sn 0.000 0.000 0.000; C -2.648 -1.116 1.212; C -1.373 -1.607 0.547; H -3.332 -1.940 1.435; H -2.439 -0.604 2.153; H -3.190 -0.411 0.576; H -1.592 -2.132 -0.389; H -0.838 -2.312 1.186; C -1.880 0.851 -2.282; C -1.196 1.477 -1.073; H -2.546 0.034 -1.993; H -2.485 1.582 -2.827; H -1.156 0.441 -2.991; H -0.537 2.295 -1.370; H -1.926 1.893 -0.376; C 2.177 0.291 -2.219; C 1.429 -0.786 -1.451; H 1.493 0.961 -2.747; H 2.785 0.910 -1.556; H 2.849 -0.138 -2.968; H 2.118 -1.451 -0.927; H 0.837 -1.413 -2.126"}}, {"species": "SnEt2", "name": "diethyltin", "formula": "C4H10Sn", "spin": "singlet", "spins_tried": ["singlet", "triplet"], "starts_relaxed": {"by the learned potential": 38, "by DFT, until clearly higher": 5}, "in_PBE0-D3(BJ)": {"bonds_to_the_centre": [{"ligand": "Et", "count": 2, "distances_Å": {"Sn–C": 2.199}, "bond_order": 0.92, "relaxed_force_constant_N_per_m": 173, "ligand's_intrinsic_charge_e": -0.3}], "angles_degrees": {"C–Sn–C": [93]}, "centre's_charge_e": {"intrinsic": 0.6, "Bader": 0.86}, "dipole_moment_D": 0.56, "highest_filled_level_eV": -5.76, "orbital_gap_eV": 3.44, "zero_point_energy_kJ_per_mol": 334.3, "entropy_at_298_K_J_per_mol_K": 382, "strongest_harmonic_infrared_bands_[cm⁻¹,km/mol]": [[482, 43], [3017, 55], [3027, 114], [3087, 52], [3104, 81]], "atoms_Å": "Sn 0.000 0.000 0.000; C 0.082 1.369 2.866; C -0.656 1.427 1.539; H -0.001 0.383 3.330; H -0.299 2.098 3.588; H 1.149 1.568 2.741; H -1.730 1.245 1.673; H -0.587 2.424 1.087; C -1.441 0.079 -2.831; C -1.435 0.769 -1.477; H -0.466 0.140 -3.320; H -2.173 0.516 -3.518; H -1.681 -0.983 -2.741; H -2.422 0.721 -1.001; H -1.216 1.839 -1.578"}}, {"species": "Et", "name": "ethyl radical", "formula": "C2H5", "smiles": "[CH2]C", "spin": "doublet", "⟨S²⟩_in_ωB97M-V": 0.753}], "run_times": ["search over shapes, conformers and spins, with the learned potential OrbMol-v2, 3 runs (7 to 22 atoms): 14 to 106 s each on 4 vCPUs (AMD EPYC, Intel Xeon).", "PBE0-D3(BJ) relaxations and vibrations, in the DFT code, 2 runs (15 to 22 atoms): 160 to 561 s each on 8 vCPUs (AMD EPYC).", "single points in four functionals, with PBE0's charges and bond orders, in the DFT code, 2 runs (15 to 22 atoms): 129 to 140 s each on 8 vCPUs (AMD EPYC).", "PBE0-D3(BJ) relaxations and vibrations, in the DFT code (7 atoms): 20 s on 4 vCPUs (AMD EPYC).", "single points in four functionals, with PBE0's charges and bond orders, in the DFT code (7 atoms): 19 s on 4 vCPUs (AMD EPYC).", "PBE0 single points without and with spin–orbit coupling, in the DFT code (22 atoms): 58 s on 8 vCPUs (AMD EPYC).", "CCSD(T) in a triple-zeta basis, and MP2 in a quadruple-zeta one, in the DFT code (22 atoms): 40 s on one H100.", "PBE0 single points without and with spin–orbit coupling, in the DFT code, 2 runs (7 to 15 atoms): 6 to 15 s each on 4 vCPUs (AMD EPYC).", "CCSD(T) in a triple-zeta basis, and MP2 in a quadruple-zeta one, in the DFT code (15 atoms): 60 s on 16 vCPUs (AMD EPYC).", "CCSD(T) in a triple-zeta basis, and MP2 in a quadruple-zeta one, in the DFT code (7 atoms): 9 s on 4 vCPUs (AMD EPYC).", "PBE0-D3(BJ) single points of the two unrelaxed fragments, in the DFT code (15 atoms): 10 s on 8 vCPUs (AMD EPYC)."]}